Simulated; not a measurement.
{"formula": "LaPdGe2", "space_group": "Cmcm", "property": "surface energy and work function", "of": {"face": "(0 0 1)", "termination": "LaPdGe2, with LaPdGe2 at 2.20 Å beneath it as cut"}, "method": {"name": "r²SCAN on a slab", "program": "dft", "known_error": "In our r²SCAN tests, work functions were 0.2 eV too low on average and up to 0.7 (37 faces of 16 crystals), and five elements' mean surface energies within 21% of measurement; compounds' are untested."}, "notes": ["The surface stress is rough: in our test on one face of a metal, it went from 0.8 to 1.9 N/m with the mesh and the thickness.", "The cut breaks 15.6 La–Ge (3.32 to 3.36 Å), 10.4 La–Pd (3.35 Å), 5.2 Pd–Ge (2.53 Å) and 2.6 Ge–Ge (2.55 Å) bonds per nm², for the two new faces together.", "The slab is bare and stoichiometric. A learned potential (PET-OMat) chose its cut and starting positions, from which r²SCAN relaxed it. A reconstruction may have been missed, and no other thickness was tried."], "caution": "The crystal's structure or ground state is in some doubt; see the notes after the results.", "structure": {"cell": {"a": 4.408, "b": 17.434, "c": 4.407}, "sites": [["La", "4c", 0, 0.1082, 0.25], ["Pd", "4c", 0, 0.3217, 0.25], ["Ge", "4c", 0, 0.4635, 0.25], ["Ge", "4c", 0, 0.7496, 0.25]], "relaxed_in": "r²SCAN", "starting_structure": "a calculated one from the Open Quantum Materials Database", "slab": {"atoms": 24, "thickness_A": 13.2, "surface_cell": {"a": 4.41, "b": 8.99, "gamma": 104.2}}}, "values": {"surface_energy_J_per_m2": 0.96, "work_function_eV": 3.78, "tensile_surface_stress_averaged_over_directions_N_per_m": 1.8, "outer_atoms_move_out_from_slab_middle_A": {"La": -0.14, "Pd": -0.04, "Ge": {"least": -0.15, "greatest": 0.13}}}, "ground_state": {"method": "r²SCAN", "program": "dft", "energy_above_hull_meV_per_atom": 0, "magnetic_order": "none"}, "notes_on_the_results": {"notes": ["The remaining notes are on the crystal's structure and ground state.", "Learned potentials relaxed some other structures of this formula and put them higher, and DFT didn't calculate them, so one may still be lower."]}, "run_times": {"this_property": ["The learned potential PET-OMat, first guess at the structure, which DFT may not use (8 atoms): 8 s on 4 vCPUs (AMD EPYC).", "The learned potential PET-OMat, screening and relaxations of candidate slabs, 3 runs (at most 112 atoms): from 28 s (1 face) to 3.0 min (13 faces) on 16 vCPUs (Intel Xeon), summing to 4.0 min.", "r²SCAN relaxation in a fixed cell, 4 runs (cell with vacuum): from 29 s (16 atoms, 81 k-points, 5 steps) to 67 s (32 atoms, 24 k-points, 6 steps) on 16 vCPUs (AMD EPYC), summing to 3.3 min.", "r²SCAN single point, 8 runs: from 19 s (8 atoms, 1,365 k-points) to 60 s (24 atoms, 91 k-points, cell with vacuum) on 16 vCPUs (AMD EPYC), summing to 5.3 min.", "Together these used 3.4 vCPU-hours.", "These runs were for 4 cuts of its faces together."]}}